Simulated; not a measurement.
{"formula": "Ca3Al2Ge4", "space_group": "C2/m", "property": "band gap", "method": {"name": "HSE06, without phonons or spin–orbit coupling", "program": "dft", "known_error": "In our tests HSE06 closed several narrow gaps, of up to 0.3 eV, and an optical one of 0.75 eV. A zero can also be false where the real crystal has a lower symmetry."}, "values": {"band_gap_eV": 0.0}, "structure": {"cell": {"a": 15.934, "b": 4.064, "c": 7.01, "beta": 112.8}, "sites": [["Ca", "2a", 0, 0, 0], ["Ca", "4i", 0.1421, 0, 0.5656], ["Al", "4i", 0.3244, 0, 0.0372], ["Ge", "4i", 0.2045, 0, 0.2023], ["Ge", "4i", 0.4901, 0, 0.3202]], "relaxed_in": "r²SCAN", "starting_structure": "a calculated one from the Alexandria database"}, "ground_state": {"method": "r²SCAN", "program": "dft", "energy_above_hull_meV_per_atom": 63, "band_gap_eV": 0.0, "magnetic_order": "none"}, "notes_on_the_results": {"notes": ["The remaining notes are on the crystal's structure and ground state.", "Another structure of this formula, one built by analogy with a form of Sr₃Al₂Ge₄, in space group C2/m too but with its atoms arranged differently, lies 35 meV per atom below the crystal."]}, "run_times": {"this_property": ["HSE06 single point with band energies (9 atoms, 80 k-points, bands at 10 k-points): 23 s on 16 vCPUs (AMD EPYC)."]}}